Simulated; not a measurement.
{"formula": "K3NaH4", "space_group": "Cmmm", "property": "effective masses", "method": {"name": "r²SCAN without spin–orbit coupling or phonons, as the bare bands' conductivity masses, averaged over each edge's carriers at 300 K", "program": "The DFT code and BoltzTraP2 26.3.1", "known_error": "We have no test on bands as narrow as its holes', whose masses depend strongly on the functional, and whose real carriers often hop as small polarons, while in our tests the electrons' masses of 12 semiconductors were 8% off HSE06's."}, "notes": ["A carrier's mass is the harmonic mean over directions.", "The distance to the next band is the least at one k-point, among the states within 0.1 eV of the edge.", "Coordinates of k are in the reciprocal axes of the conventional cell.", "The remaining notes are on the crystal's structure and ground state.", "The gap in r²SCAN is typically 20 to 30% too narrow, by our tests."], "structure": {"cell": {"a": 7.746, "b": 10.899, "c": 3.865}, "sites": [["K", "2a", 0, 0, 0], ["K", "4f", 0.25, 0.25, 0.5], ["Na", "2b", 0.5, 0, 0], ["H", "4h", 0.2663, 0, 0.5], ["H", "4i", 0, 0.2621, 0]], "relaxed_in": "r²SCAN", "starting_structure": "a calculated one from the Alexandria database"}, "values": {"electron_mass_mₑ": 0.53, "electron_masses_by_direction_mₑ": {"along a": 0.45, "along b": 0.53, "along c": 0.65}, "electron_density_of_states_mass_mₑ": 0.66, "effective_density_of_conduction_states_at_300_K_per_cm3": 1.3e+19, "conduction_bottom_at": "Γ", "distance_to_the_next_conduction_band_eV": 0.61, "hole_mass_mₑ": 3.1, "hole_masses_by_direction_mₑ": {"along b": 2.4, "along c": 2.5, "along a": 6.2}, "hole_density_of_states_mass_mₑ": 5.0, "effective_density_of_valence_states_at_300_K_per_cm3": 2.8e+20, "valence_top_at": "near k = (0.33, 0, 0.5)", "distance_to_the_next_valence_band_eV": 0.06}, "ground_state": {"method": "r²SCAN", "program": "dft", "energy_above_hull_meV_per_atom": 30, "magnetic_order": "none"}, "run_times": {"this_property": ["r²SCAN single point with band energies, 3 runs (8 atoms, 54 k-points): from 5 s (bands at 1 k-point) to 13 s (bands at 65 k-points) on 4 vCPUs (Intel Xeon), summing to 26 s.", "r²SCAN single point with band energies, 4 runs (8 atoms, 54 k-points): from 4 s (bands at 281 k-points) to 7 s (bands at 320 k-points) on 16 vCPUs, summing to 24 s.", "BoltzTraP2, band interpolation and Boltzmann transport (8 atoms, 4 bands, 582 irreducible k-points): 21 s on 4 vCPUs (Intel Xeon).", "Together these used 9.5 vCPU-minutes."]}}